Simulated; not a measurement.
{"formula": "Rb2NaMoOF5", "space_group": "Fmm2", "property": "effective masses", "method": {"name": "r²SCAN+U without spin–orbit coupling or phonons, as the bare bands' conductivity masses, averaged over each edge's carriers at 300 K", "program": "The DFT code and BoltzTraP2 26.3.1"}, "notes": ["A carrier's mass is the harmonic mean over directions.", "The distance to the next band is the least at one k-point, among the states within 0.1 eV of the edge.", "The moments are held in their order, which a real crystal may have lost at 300 K. Another order, even of nearly the same energy, can halve or double a heavy mass.", "Values are capped at 50 mₑ. A heavier mass is only rough, and the interpolation's noise can make it far too light.", "These masses can depend strongly on the U, and with the same U two codes differed by a quarter in one of our tests. Real carriers in such a crystal may hop as small polarons, which are left out.", "The remaining notes are on the crystal's structure and ground state.", "The gap in r²SCAN+U may be too narrow, but a U on Mo or W can also open a gap in a crystal that is really a metal.", "r²SCAN+U can choose the wrong magnetic order, or give one to a crystal that really has none.", "With a U, an order of the d orbitals can distort a crystal far more than it really does."], "caution": "Some of these results are doubtful; see the notes after them.", "values": {"electron_mass_mₑ": 12, "electron_masses_by_direction_mₑ": {"along c": 7.8, "along a": 8.7, "along b": "over 50"}, "electron_density_of_states_mass_mₑ": 10, "effective_density_of_conduction_states_at_300_K_per_cm3": 8.3e+20, "distance_to_the_next_conduction_band_of_its_spin_eV": 1.09, "hole_mass_mₑ": "over 50", "hole_masses_by_direction_mₑ": {"along c": "over 50", "along a": "over 50", "along b": "over 50"}, "hole_density_of_states_mass_mₑ": 28, "effective_density_of_valence_states_at_300_K_per_cm3": 3.8e+21, "distance_to_the_next_valence_band_of_its_spin_eV": 1.42}, "structure": {"cell": {"a": 8.512, "b": 8.693, "c": 8.565}, "sites": [["Rb", "8b", 0.25, 0.25, 0], ["Na", "4a", 0, 0, 0.2439], ["Mo", "4a", 0, 0, 0.7618], ["O", "4a", 0, 0, 0.9721], ["F", "4a", 0, 0, 0.5131], ["F", "8c", 0, 0.2375, 0.7522], ["F", "8d", 0.234, 0, 0.7357]], "relaxed_in": "r²SCAN+U (U = 2.7 eV on Mo)", "starting_structure": "a calculated one from the Open Quantum Materials Database"}, "ground_state": {"method": "r²SCAN+U", "program": "dft", "energy_above_hull_meV_per_atom": 48, "magnetic_order": "antiferromagnetic", "kind_of_order_is_decided_in_this_method": false}, "notes_on_the_results": {"notes": ["Electrons: 7.85 mₑ along c, 8.73 along a and 5000 along b, with a harmonic mean of 12.4. Their density-of-states mass, with all bands and valleys, is 10.3 mₑ. At the edge's own wavevector, the next band of its spin lies 1.09 eV higher. Among the states within 0.1 eV of the edge, that vertical distance is no smaller.", "Holes: 370 mₑ along c, 400 along a and 620 along b, with a harmonic mean of 440. Their density-of-states mass, with all bands and valleys, is 28.4 mₑ. At the edge's own wavevector, the next band of its spin lies 1.44 eV lower. Among the states within 0.1 eV of the edge, that vertical distance falls to about 1.42 eV.", "The magnetic cell is twice as large as the crystal's primitive cell. That folds the bands, so the next band can be the same one, brought from another wavevector.", "The remaining notes are on the crystal's structure and ground state.", "The crystal's relaxation began in space group I4mm with 10 atoms in the primitive cell, and didn't keep that symmetry.", "The magnetic order is undecided, since the lowest states are too close to rank with confidence.", "The gap depends on the order: in r²SCAN+U and on the same k-points, another state, with a net moment of 2.0 μB per formula unit, has a gap that is 0.14 eV narrower."], "on_the_method": {"known_error": "We have no test on magnets or on bands as narrow as its electrons' and holes', whose masses depend strongly on the functional and the U, and whose real carriers often hop as small polarons."}}, "run_times": {"this_property": ["r²SCAN+U single point with band energies, 4 runs (20 atoms, 108 k-points, spin-polarised): from 26 s (bands at 42 k-points) to 3.1 min (bands at 320 k-points) on 16 vCPUs (Intel Xeon), summing to 6.6 min.", "BoltzTraP2, band interpolation and Boltzmann transport (20 atoms, 4 bands, 79 irreducible k-points): 4 s on 4 vCPUs (AMD EPYC).", "Together these used 1.8 vCPU-hours."]}}